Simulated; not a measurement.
{"formula": "CaBiCr2O6", "space_group": "Pmn2_1", "property": "relaxed structure and formation energy", "method": {"name": "r²SCAN+U (U = 1 eV on Cr)", "program": "dft", "known_error": "On oxides and halides with a U in our tests, it missed measured formation enthalpies by 0.03 eV per atom and volumes by 1% on average. Its competing phases and elements may have used any of our builds. Put on one zero, their energies agreed within 0.13 meV per atom in nine of ten, but about one magnetic run in fifty ended in another state."}, "notes": ["A learned potential took the relaxation's first steps, and DFT finished it. No distortion of lower symmetry was looked for, except any that an order of spins or orbitals brings, so the crystal may be unstable against one.", "The values with spin–orbit coupling rest on a further run, with no atom moved and the spins started along c. All the others leave it out. In our tests on four compounds of Pb, formation energies lay 0.12 eV per atom below measured enthalpies on average without the coupling, and 0.03 below with it.", "The hull is built from a list of measured and predicted phases of these elements, in the same method. Most of those were relaxed by a learned potential and then loosely by DFT, which in a few left the potential's cell as it was.", "The energies of the metals with a U, and of O₂, F₂ and Cl₂, each have a shift that is fitted to measured formation enthalpies.", "The states at the Fermi level are averaged over about 0.1 eV.", "A label such as O1 counts that element's sites, in the structure's order.", "The formation energy is relative to fcc Ca, rhombohedral Bi, Cr's fitted energy and O₂'s fitted energy.", "Our list of phases has no other structure of this formula, so none was compared.", "r²SCAN+U can choose the wrong magnetic order, or give one to a crystal that really has none.", "With a U, an order of the d orbitals can distort a crystal far more than it really does."], "caution": "Some of these results are doubtful; see the notes after them.", "structure": {"cell": {"a": 7.582, "b": 5.487, "c": 5.329}, "sites": [["Ca", "2a", 0, 0.1985, 0], ["Bi", "2a", 0, 0.6989, 0.4728], ["Cr", "4b", 0.2489, 0.2499, 0.4873], ["O", "2a", 0, 0.2793, 0.5744], ["O", "2a", 0, 0.778, 0.8945], ["O", "4b", 0.2021, 0.4594, 0.1948], ["O", "4b", 0.2036, 0.9539, 0.2849]], "relaxed_in": "r²SCAN+U (U = 1 eV on Cr)", "before_relaxation": {"source": "a calculated one from the Alexandria database", "space_group": "Cm", "cell": {"a": 7.75, "b": 7.762, "c": 5.483, "beta": 134.82}, "sites": [["Ca", "2a", 0, 0, 0], ["Bi", "2a", 0.454, 0, 0.9413], ["Cr", "4b", 0.4864, 0.2476, 0.4929], ["O", "2a", 0.5844, 0, 0.619], ["O", "2a", 0.8848, 0, 0.4], ["O", "4b", 0.2368, 0.1927, 0.4967], ["O", "4b", 0.2432, 0.1892, 0.9939]]}}, "values": {"formation_energy_eV_per_atom": -2.263, "energy_above_hull_meV_per_atom": 36, "band_gap_eV": 0.0, "states_at_fermi_level_per_eV_per_atom": 0.16, "unenhanced_sommerfeld_coefficient_mJ_per_K2_per_mol_of_atoms": 0.38, "density_g_per_cm3": 6.73, "volume_Å3_per_atom": 11.08, "magnetic_order": "ferromagnetic", "kind_of_order_is_decided_in_this_method": true, "net_moment_μB_per_formula_unit": 5.0, "formation_energy_with_spin_orbit_eV_per_atom": -2.213, "band_gap_with_spin_orbit_eV": 0.0, "states_at_fermi_level_with_spin_orbit_per_eV_per_atom": 0.16, "dimensions_of_bonding": 3, "is_polar": true, "nearest_neighbours_Å": {"Cr–O": 1.95, "Bi–O": 2.29, "Ca–O": 2.31}, "neighbours": {"Ca": "8 O at 2.31 to 2.66 Å [1 more O at 3.09 Å]", "Bi": "8 O at 2.29 to 2.69 Å [1 more O at 3.11 Å]", "Cr": "6 O (1 at 1.95, 3 at 1.97 and 2 at 1.98 Å) [CrO₆ octahedron]", "O1 and O2": "2 Cr at 1.95 to 1.97 Å (150 to 151° apart), 1 Ca at 2.31 to 2.37 Å and 1 Bi at 2.29 to 2.36 Å", "O3": "2 Cr at 1.97 and 1.98 Å (152° apart), 1 Ca at 2.34 Å and 2 Bi at 2.50 and 2.69 Å", "O4": "2 Cr at 1.97 and 1.98 Å (151° apart), 1 Bi at 2.31 Å and 2 Ca at 2.55 and 2.66 Å"}, "shortest_distances_of_other_pairs_Å": {"Bi–Cr": 3.1, "Ca–Cr": 3.11, "Ca–Bi": 3.72, "Cr–Cr": 3.77}, "lowest_mixture_of_other_formulas": [{"formula": "CaCr2O4", "space_group": "Pnma", "share_of_atoms": 0.554, "formation_energy_eV_per_atom": -2.708, "structure_is_from": "the Materials Project"}, {"formula": "Bi8CrO15", "space_group": "P2_1/m", "share_of_atoms": 0.3, "formation_energy_eV_per_atom": -1.472}, {"formula": "CaCrO4", "space_group": "I4_1/amd", "share_of_atoms": 0.125, "formation_energy_eV_per_atom": -2.456, "structure_is_from": "the Materials Project"}, {"formula": "Cr2O3", "space_group": "R-3c", "share_of_atoms": 0.021, "formation_energy_eV_per_atom": -2.375, "structure_is_from": "the Materials Project"}], "energy_above_that_mixture_meV_per_atom": 36}, "notes_on_the_results": {"notes": ["The crystal's relaxation began in space group Cm with 10 atoms in the primitive cell, and didn't keep that symmetry.", "Through its 8 O, Ca shares faces with 2 Cr, edges with 4 Bi and 4 Cr, and corners with 4 Ca, 2 Bi and 2 Cr. Through its 8 O, Bi shares faces with 2 Cr, edges with 4 Ca and 4 Cr, and corners with 2 Ca, 4 Bi and 2 Cr. Through its 6 O, Cr shares faces with 1 Ca and 1 Bi, edges with 2 Ca and 2 Bi, and corners with 1 Ca, 1 Bi and 6 Cr (Cr–O–Cr 150 to 152°).", "Occupations of the d shells' natural orbitals, out of 1 for each spin, with U = 1 eV on Cr: Cr, majority 0.96, 0.94, 0.89, 0.33 × 2 and minority 0.26 × 2, 0.12, 0.11 × 2.", "The electrons with a U may settle in several states, and this is the lowest that a search found in this cell. The orbitals with a U have less symmetry than the starting structure, and the atoms were free to follow.", "Its Fermi level lies about 0.8 eV below a gap of about 1.4 eV, with 2 holes between them for every 20 atoms.", "The crystal comes out as a metal with its U, which suits insulators: a U favours moments, and an order of charges or orbitals that would open a gap can be missed."]}, "run_times": {"relaxation_and_ground_state": ["The learned potential PET-OMat, first guess at the structure, which DFT may not use (10 atoms): 11 s on 4 vCPUs (AMD EPYC).", "r²SCAN+U single point, 14 runs: from 11 s (10 atoms, 6×6×6 k-mesh, light settings) to 42 s (40 atoms, 12 k-points, spin-polarised, light settings) on 4 vCPUs (AMD EPYC), summing to 5.7 min.", "r²SCAN+U single point, 17 runs (spin-polarised): from 10 s (10 atoms, 288 k-points, light settings) to 3.5 min (40 atoms, 224 k-points) on 16 vCPUs (AMD EPYC), summing to 15 min.", "r²SCAN+U search for the lowest filling of the orbitals, 2 runs (spin-polarised, light settings): 14 s (10 atoms, 3×3×3 k-mesh) and 38 s (40 atoms, 8 k-points) on 4 vCPUs (AMD EPYC).", "r²SCAN+U relaxation, 8 runs (spin-polarised): from 31 s (10 atoms, 7×7×7 k-mesh, 5 steps) to 3.1 min (40 atoms, 96 k-points, 7 steps) on 16 vCPUs (AMD EPYC), summing to 12 min.", "r²SCAN+U single point with band energies, 2 runs (20 atoms, 392 k-points, spin-polarised): 49 s (bands at 32 k-points) and 90 s (bands at 205 k-points) on 16 vCPUs (AMD EPYC).", "r²SCAN+U single point with density of states (20 atoms, 96 k-points, 768-point k-mesh for the density of states, spin-polarised): 65 s on 16 vCPUs (AMD EPYC).", "r²SCAN+U+SOC single point with density of states (20 atoms, 96 k-points, 768-point k-mesh for the density of states): 1.7 min on 16 vCPUs (AMD EPYC).", "Together these used 8.9 vCPU-hours."]}}